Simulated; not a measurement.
{"formula": "Y2SnBi", "space_group": "Cmcm", "property": "Bader charges", "method": {"name": "r²SCAN+rVV10, with Bader's analysis of the density", "program": "our DFT code", "known_error": "In our tests on over 100 crystals, our DFT code's and VASP's mean charges of an element differed by 0.01 e in the median, and by about 0.3 e at most, in perchlorates, where our DFT code's match a calculation with all the electrons."}, "notes": ["Sites are numbered by element in the order of the structure's list, and are given only where an element's atoms differ by 0.05 e or more.", "A Bader charge is not an oxidation state: in a salt it's usually smaller, and in an alloy it also counts how the atoms share the space.", "Our own script averages the atoms' charges, and gives any maximum of the density on a bond between two like atoms of a non-metal or metalloid to those atoms.", "Electrons between the atoms, as in an electride, count as an atom's unless the density has a maximum there.", "The values leave out spin–orbit coupling."], "structure": {"cell": {"a": 4.489, "b": 23.953, "c": 4.349}, "sites": [["Y", "4c", 0, 0.0613, 0.25], ["Y", "4c", 0, 0.319, 0.25], ["Sn", "4c", 0, 0.4537, 0.25], ["Bi", "4c", 0, 0.1885, 0.25]], "relaxed_in": "r²SCAN+rVV10", "starting_structure": "a calculated one from the Alexandria database"}, "values": {"mean_charges_e": {"Y": 1.61, "Sn": -1.49, "Bi": -1.73}, "charges_of_unlike_sites_e": {"Y1": 1.55, "Y2": 1.67}, "mean_basin_volumes_Å3": {"Y": 17.7, "Sn": 37.5, "Bi": 44.0}}, "ground_state": {"method": "r²SCAN+rVV10", "program": "our DFT code", "energy_above_hull_meV_per_atom": 23, "magnetic_order": "none"}, "run_times": {"this_property": ["Our DFT code, r²SCAN+rVV10 single point with Bader charges (8 atoms, 480 k-points): 14 s on 16 vCPUs (AMD EPYC)."]}}